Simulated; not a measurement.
{"formula": "NiSnTeO6", "space_group": "P-31c", "property": "band gap", "method": {"name": "HSE06, without phonons or spin–orbit coupling, but for the values that name the coupling", "program": "dft", "known_error": "In our tests on 44 magnetic insulators of 3d metals, HSE06 missed the measured gap, mostly an edge of absorption, by 0.7 eV on average, and was usually too wide."}, "notes": ["HSE06's band edges were sought on its k-mesh, at points where the ground state's bands lie at or near their edges, and where its own levels pointed to a narrower gap. So a place that symmetry doesn't fix is usually taken from those bands, and is only rough.", "Excitations within a partly filled d shell can absorb light far below this gap.", "That is with the moments along c, and is only an estimate, since a magnet's band edges may be other states in the two methods.", "Coordinates of k are in the reciprocal axes of the conventional cell.", "The remaining notes are on the crystal's structure and ground state.", "r²SCAN+U can choose the wrong magnetic order, or give one to a crystal that really has none."], "values": {"band_gap_eV": 3.48, "gap_type": "indirect", "valence_top_at": "near k = (0.66, −0.32, 0.29)", "conduction_bottom_at": "Γ", "least_direct_gap_eV": 3.85, "least_direct_gap_at": "Γ", "band_gap_with_spin_orbit_eV": 3.49, "sizes_of_the_largest_moments_within_atomic_spheres_μB": {"Ni": 1.77}}, "structure": {"cell": {"a": 5.196, "c": 8.834}, "sites": [["Ni", "2b", 0, 0, 0], ["Sn", "2c", "1/3", "2/3", 0.25], ["Te", "2d", "2/3", "1/3", 0.25], ["O", "12i", -0.0189, 0.3392, 0.13]], "relaxed_in": "r²SCAN+U (U = 2.4 eV on Ni)", "starting_structure": "a guess, made by putting other elements into a known structure and scaling its cell"}, "ground_state": {"method": "r²SCAN+U", "program": "dft", "energy_above_hull_meV_per_atom": 94, "band_gap_eV": 2.37, "band_gap_with_spin_orbit_eV": 2.37, "magnetic_order": "antiferromagnetic"}, "notes_on_the_results": {"notes": ["The gap with spin–orbit coupling is HSE06's, plus the 0.01 eV that the coupling adds to the gap in r²SCAN+U on this structure.", "The remaining notes are on the crystal's structure and ground state.", "The crystal lies 94 meV per atom above another structure of this formula, one built by analogy with a form of NiPtTeO₆, in space group P4_2nm."]}, "run_times": {"this_property": ["HSE06 single point with band energies (18 atoms, 48 k-points, bands at 3 k-points, spin-polarised): 48 s on 16 vCPUs (AMD EPYC)."]}}